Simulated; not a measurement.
{"formula": "Sr4Bi2O9", "space_group": "P2_1/c", "property": "point defect", "of": {"defect": "Li on Sr's site", "site": ["Sr", "4e", 0.1592, 0.001, 0.6673]}, "method": {"name": "HSE06 supercell at one k-point, with the atoms held where r²SCAN left them after a search in PBEsol, and corrected for its size", "program": "VASP 6.6.1, with our DFT code for the band gap and the permittivities, and pydefect 0.10.1 for the correction"}, "notes": ["The remaining notes are on the crystal's structure and ground state.", "The gap in r²SCAN is typically 20 to 30% too narrow, by our tests."], "caution": "Some of these results are doubtful; see the notes after them.", "structure": {"cell": {"a": 8.45, "b": 6.124, "c": 19.716, "beta": 114.96}, "sites": [["Sr", "4e", 0.0718, 0.0525, 0.8293], ["Sr", "4e", 0.1592, 0.001, 0.6673], ["Sr", "4e", 0.2499, 0.5528, 0.0097], ["Sr", "4e", 0.4177, 0.0477, 0.1667], ["Bi", "2a", 0, 0, 0], ["Bi", "2b", 0.5, 0, 0], ["Bi", "4e", 0.3303, 0.5069, 0.8376], ["O", "4e", 0.0912, 0.2107, 0.5548], ["O", "4e", 0.143, 0.6637, 0.5986], ["O", "4e", 0.1518, 0.0513, 0.3792], ["O", "4e", 0.194, 0.1896, 0.2462], ["O", "4e", 0.2166, 0.7133, 0.2788], ["O", "4e", 0.2256, 0.5388, 0.4666], ["O", "4e", 0.4623, 0.0336, 0.6907], ["O", "4e", 0.4697, 0.2046, 0.9065], ["O", "4e", 0.4967, 0.7176, 0.9353]], "relaxed_in": "r²SCAN", "starting_structure": "a guess, made by putting other elements into another crystal's structure, and relaxing or resizing it with learned potentials"}, "values": {"stable_charges": null, "transition_levels": null}, "ground_state": {"method": "r²SCAN", "program": "our DFT code", "energy_above_hull_meV_per_atom": 0, "magnetic_order": "none"}, "notes_on_the_results": {"notes": ["Charges from +3 to −1 were calculated, in a supercell of 120 atoms whose images lie 10.4 Å apart. There, at one mean-value k-point, away from Γ, VASP relaxed 17 defect structures with PBEsol, and then, with r²SCAN, the best at each charge that the defect held. A relaxation stops, often at its first step in the second functional, once it is predicted to gain under 4 meV more in the first or 8 meV in the second, and that gain is counted. One that runs out of steps may have up to 50 meV left. The size correction (after Kumagai and Oba) uses a static permittivity of 16 to 25 by axis. Of three sites it is on the one that is lowest at a charge of −1, by 0.41 and 0.48 eV in PBEsol. Its other charges were started only there, and on another site its levels may differ. Of the four sites that Sr has, only three were calculated.", "VASP then ran HSE06 on four of the defect's structures and on the perfect cell, with the atoms held. Those are the states that were stable in r²SCAN or might become so, and the hybrid hasn't tested any other charge. The valence-band top is the perfect cell's highest level, moved by r²SCAN's step from its k-point to the true top, and the gap of 2.4 eV is HSE06's by our DFT code. These values leave out spin–orbit coupling, which widens the ground state's gap by 0.03 eV.", "Its levels in HSE06 aren't settled, since not every run finished soundly.", "Counting from the valence-band top, the study from r²SCAN's energies, in the same gap, has (+2/−1) unsettled at 1.26 eV. Not all of that study's levels are settled.", "These further numbers aren't settled. By HSE06's own states, at +2, +1 and −1, (+2/−1) lies 0.97 eV below the conduction-band bottom."], "on_the_method": {"known_error": "Only two deep acceptors' levels were checked, which were 0.06 and 0.13 eV deeper than measured."}}, "run_times": {"this_property": ["Our DFT code, r²SCAN single point (60 atoms, 12 k-points): 12 s on 16 vCPUs (Intel Xeon).", "Our DFT code, HSE06 single point with band energies (60 atoms, 8 k-points, bands at 3 k-points): 4.8 min on 32 vCPUs (Intel Xeon).", "Our DFT code, r²SCAN single point with band energies (60 atoms, 30 k-points, bands at 4 k-points): 33 s on 16 vCPUs (Intel Xeon).", "Our DFT code, r²SCAN DFPT Γ-point phonons, permittivity and Born charges with their ground state (60 atoms, 24 k-points, further k-points of its own for the field's response): 22 min on 16 vCPUs (Intel Xeon).", "pydefect, finite-size charge corrections, 25 runs: 2 to 5 s each on 4 vCPUs, summing to 69 s.", "Its runs, timed or not, include those on the perfect crystal, and the semilocal search for the defect's structures."]}}